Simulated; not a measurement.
{"fragment": "HCOO", "formula": "CHO2", "covered_by": "acac*, 3 in the cell, or 1.8 a nm²", "abbreviations": {"acac": "acetylacetonate, C5H7O2"}, "face": "Ru(10-15)", "about": "Part of a network of reactions for the thermal atomic layer deposition of Ru on itself. The slab was cut from the crystal at rev-vdW-DF2's lattice (a = 2.711, c = 4.276 Å), and is 7.2 Å thick, with its lowest 50% of atoms held. It has narrow (0001) terraces, between steps of both close-packed sorts. In rev-vdW-DF2's tests of this slab with Cl, CO and an adatom, a finer k-mesh than the energies' moved an energy of adsorption by up to 0.01 eV (0.6%), a wider cell (where the site was the same) by 0.01 eV (0.6%), and more held layers by 0.13 eV (7.0%), where the percentages are of those energies' mean size.", "method": "Plane-wave PAW DFT in our DFT code. rev-vdW-DF2 made the structures and vibrations, from starts that learned potentials proposed, and r²SCAN+rVV10, optB88-vdW and RPBE are single points on those structures. optB88-vdW is close kin to rev-vdW-DF2, so their agreement shows little. RPBE has no dispersion, so it binds large fragments too weakly, to the slab and to each other. A star marks what is adsorbed. Energies are electronic, with no zero-point energy unless they say so. PET-MAD ran with D3 dispersion. The slab is Ru100, with its lowest 50 atoms held, in a cell of 1.69 nm² by 25 Å, with a dipole correction. Its k-mesh is 2×2 shifted for structures and 2×2 shifted for energies, which are extrapolated from a Gaussian smearing of 0.2 eV. Each energy had a search for lower electronic states. rev-vdW-DF2's also tested for a magnet, and the other methods have spin only where it found one. In a bond or a structure the slab's atoms are marked (s) and the layer's (l), and z is from the slab's highest atom under the layer alone. Atoms count as bonded within 1.22 times the sum of their covalent radii plus 0.1 Å, and hollows of different stacking aren't told apart. Wavenumbers are with the slab held still, so by the reduced mass the stretch of a bond to one of its atoms is too low, by up to about half where that atom is much the lighter. The layer is held still too, so the stretch of a heavy atom's bond to one of its light atoms can be several times too low. The layer's copies are spectators, and whatever the equation names is added to them. Every structure has that same count, which stay whole on the slab but are arranged anew, and its energy is taken against the layer alone, as its own search arranged it, which needn't be the lowest way. What is added can squeeze the spectators into the rest of a small cell, which can cost more than on a wide face at this coverage. Only a metal atom that is added, bare or in a complex, may bond to spectators, and not if one of its ligands is their like. Any other bond to one counts as another species, and so as another step. Whether such a layer would form, or last at a process's temperature, isn't tested here.", "the_layer_alone_in_rev-vdW-DF2": {"copies_by_their_bonds": {"C to 1 Ru (×2); O to 1 Ru; O to 2 Ru": 1, "O to 2 Ru (×2)": 1, "C to 1 Ru (×2); O to 1 Ru (×2)": 1}}, "known_errors": ["Against 9 binding energies of H, O and small molecules on Ru, Rh and Ir, derived from measurements, the mean absolute error was 0.33 eV (29% of the mean size) in rev-vdW-DF2, 0.49 (43%) in r²SCAN+rVV10, 0.33 (29%) in optB88-vdW and 0.29 (25%) in RPBE. In rev-vdW-DF2, all of them were too strong. RPBE's error is mostly that of NH₃ and two alkanes, which it binds too weakly or not at all. In rev-vdW-DF2, 7 differences between them of over 0.2 eV (0.61 on average) were 25% off, and 100% had the right sign. So rev-vdW-DF2 missed our pass mark (0.2 eV and 25%, with differences under 50% off and 85% right in sign). Trends between faces are barely tested. No measured case had a halogen, a precursor or a large ligand, or was on Mo or a compound.", "That check is of clean faces. Among spectators only two values were checked, water's binding among O on Ru and CO's barrier to burning among O on Rh (with 0.44 of a layer, against the measured 0.5), and the mean absolute error was 0.18 eV (20% of the mean size) in rev-vdW-DF2, 0.33 (37%) in r²SCAN+rVV10, 0.18 (21%) in optB88-vdW and 0.27 (30%) in RPBE. These are too few for a pass.", "A lower arrangement may exist. A fragment that is no step's reactant has seldom had such a start.", "Of 161 random states and tops on covered faces, a search twice as long from another seed found one lower by over 0.1 eV for 29 (18%), by 1.12 eV at most, and only a higher one for 25. It found one for 1 of the 2 that had none.", "In 14 random cases with no spin in the narrower cells, VASP's r²SCAN+rVV10 gave the saddles' heights over their two ends within 0.008 eV of this program's on average (1.0% of their mean size), and 0.04 eV at worst."], "search": "The learned potential PET-MAD relaxed 66 starts, and then 32 changes to the lowest. Some were set aside, as it bonded to a spectator (6 starts). Another learned potential relaxed the lowest again. DFT relaxed 4 of the proposed structures.", "reaction": "2 H2O(g) + CH4(g) → HCOO* + 3.5 H2(g)", "its_energy_eV": {"covered": {"rev-vdW-DF2": -0.13, "r²SCAN+rVV10": -0.09, "optB88-vdW": -0.2, "RPBE": 0.97, "range": "1.17 eV, 337% of their mean size (0.11 eV without RPBE)", "signs": "differ, but only by RPBE's"}, "clean": {"rev-vdW-DF2": 0.05, "r²SCAN+rVV10": 0.09, "optB88-vdW": -0.08, "RPBE": 0.8}}, "rise_from_the_clean_face_eV": {"rev-vdW-DF2": -0.18, "r²SCAN+rVV10": -0.18, "optB88-vdW": -0.12, "RPBE": 0.17, "range": "0.35 eV, 215% of their mean size (0.06 eV without RPBE)", "signs": "differ, but only by RPBE's"}, "in_rev-vdW-DF2": {"bonded": "O to 1 Ru (×2)", "bonded_on_the_clean_face": "O to 1 Ru (×2)", "bonds_to_the_slab_Å": {"O1–Ru(s)": [2.08], "O4–Ru(s)": [2.08]}, "own_bonds_Å": {"O1–C2": 1.27, "C2–H3": 1.11, "C2–O4": 1.27}, "bader_charge_e": -0.59, "bader_charges_e": {"O1": -1.11, "C2": 1.57, "H3": 0.07, "O4": -1.12}, "work_function_eV": {"the_layer_alone": 4.04, "with_it": 4.27}, "wavenumbers_cm-1": "53 106 139 305 327 349 733 962 1296 1325 1476 2950", "to_the_nearest_spectators_Å": ["O1–H(l) 3.07", "O4–H(l) 3.12", "O4–O(l) 3.45"], "structure_Å": "O1 0.00 0.00 2.01; C2 -0.52 1.01 2.57; H3 -0.51 1.00 3.68; O4 -1.05 2.01 2.01; Ru(s) 0.13 -0.16 -0.06; Ru(s) -1.15 2.20 -0.06; H(l) -1.78 -2.47 1.62; H(l) -4.08 1.30 2.30; O(l) -2.96 4.88 1.93"}, "notes": ["Some of the clean face's values are from a cell of another width."], "run_times": ["a search for a fragment's layers with the learned potential PET-MAD (240 atoms): 7,437 s on 16 vCPUs (AMD EPYC).", "anneals by molecular dynamics, and relaxations with a learned potential, and not DFT (142 atoms): 126 s on one shared H100.", "relaxations with a learned potential, and not DFT, 2 runs (142 to 146 atoms): 3 s each on one shared H100.", "rev-vdW-DF2 relaxation of a slab in our DFT code, 8 runs (142 to 146 atoms): 330 to 714 s each on 16 vCPUs (AMD EPYC, Intel Xeon).", "rev-vdW-DF2 single point on a slab in our DFT code, with a search for lower electronic states, 4 runs (142 to 146 atoms): 78 to 1,634 s each on 16 vCPUs (AMD EPYC, Intel Xeon).", "a search for a fragment's poses with the learned potential PET-MAD (104 atoms): 633 s on 16 vCPUs (Intel Xeon).", "a search for a fragment's poses among spectators with the learned potential PET-MAD (146 atoms): 1,081 s on 16 vCPUs (Intel Xeon).", "r²SCAN+rVV10 single point on a slab in our DFT code, with a search for lower electronic states, 2 runs (142 to 146 atoms): 283 to 1,121 s each on 16 vCPUs (AMD EPYC, Intel Xeon).", "optB88-vdW single point on a slab in our DFT code, with a search for lower electronic states, 2 runs (142 to 146 atoms): 79 to 242 s each on 16 vCPUs (AMD EPYC, Intel Xeon).", "RPBE single point on a slab in our DFT code, with a search for lower electronic states, 2 runs (142 to 146 atoms): 64 to 100 s each on 16 vCPUs (AMD EPYC, Intel Xeon).", "rev-vdW-DF2 force constants of an adsorbate by finite differences in our DFT code (146 atoms): 1,465 s on 16 vCPUs (Intel Xeon)."]}